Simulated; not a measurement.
{"formula": "PbF2", "space_group": "Fm-3m", "property": "the electronic and static permittivities, Born charges and optical vibrations at Γ", "method": {"name": "the dielectric response, starting from the crystal as relaxed in r²SCAN+D3", "program": "our DFT code", "run_in": "r²SCAN+D3", "as_run": ["Our DFT code calculated the response to a field and the vibrations at Γ by perturbation theory in r²SCAN+D3, for the relaxed crystal."], "by_quantity": ["birefringence: r²SCAN+D3, of the electrons alone, at long wavelengths; in size", "refractive index: r²SCAN+D3, of the electrons alone, at long wavelengths"], "in_general": "Perturbation theory gives the electronic permittivity and, except in most magnets, the Born charges. Where it can't take the ground state's functional, another stands in. Harmonic vibrations give the ions' part. Against measurements, r²SCAN's electronic permittivity was typically 5% off (HSE06's 2%), at worst 31% high or 66% low, and the top frequency 3%. Across 120 crystals, r²SCAN's static permittivity was typically 4% off below 20, and 21% above. Our DFT code gives the electrons' response and force constants. A repeat uses VASP. Our own scripts take slopes where runs give only forces or Berry phases, impose symmetry and sum rules, find the modes, and apply Gonze and Lee's formulas."}, "notes": ["Our DFT code calculated the response to a field and the vibrations at Γ by perturbation theory in r²SCAN+D3, for the relaxed crystal."], "structure": {"cell": {"a": 5.904}, "sites": [["Pb", "4a", 0, 0, 0], ["F", "8c", 0.25, 0.25, 0.25]], "relaxed_in": "r²SCAN+D3", "starting_structure": "a measured one from the Crystallography Open Database"}, "values": {"electronic_permittivity": 3.19, "static_permittivity": 28.4, "refractive_index": 1.785, "birefringence": 0, "lowest_optical_vibration_at_Γ_in_cm⁻¹": 111, "highest_vibration_at_Γ_without_the_longitudinal_shift_in_cm⁻¹": 254, "highest_vibration_at_Γ_with_the_longitudinal_shift_in_cm⁻¹": 331}, "notes_on_the_results": {"notes": ["Electronic permittivity ε∞, with the ions held: 3.19. Well below the gap and above the vibrations, the mean gives a refractive index of 1.785.", "Born charges in e, as means over directions: Pb +3.22, F −1.61.", "Static permittivity, with the ions free and the cell held: 28.4. The ions' part comes from the vibration at 111 cm⁻¹, whose kinetic energy is 85% F and 15% Pb.", "Optical vibrations at Γ, without the longitudinal shift, in cm⁻¹: 111* (×3), 254 (×3). Those marked * are infrared-active. The lowest one's kinetic energy is 85% F and 15% Pb, and the highest one's 100% F. With the field that a long polar wave brings, the highest frequency in any direction is 331 cm⁻¹, and that vibration's kinetic energy is 85% F and 15% Pb."]}, "run_times": {"this_calculation": ["Our DFT code, r²SCAN+D3 DFPT Γ-point phonons, permittivity and Born charges with their ground state (3 atoms, 6×6×6 k-mesh): 16 s on 4 vCPUs (Intel Xeon)."]}}